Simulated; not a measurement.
{"formula": "CsHgZnF6", "space_group": "Imma", "property": "magnetocrystalline anisotropy and orbital moments", "method": {"name": "r²SCAN with spin–orbit coupling, by second variation with a local stand-in for r²SCAN's exchange–correlation kernel in the spins' response", "program": "dft", "known_error": "On 20 ferromagnetic metals in our tests, given their measured structures and orders, it had the measured easy direction for 15 and the anisotropy constant within a factor of two for 10, but another order can reverse its sign."}, "notes": ["These values belong to the calculated collinear order, which may well not be the real one, and another order would have others.", "The finest k-mesh has 1,000 points, with 174 empty bands and a smearing of 0.1 eV.", "An element's sites are numbered as they come in the structure.", "The remaining notes are on the crystal's structure and ground state.", "Without a U, r²SCAN can turn an insulating oxide or halide with moments into a metal.", "r²SCAN can give a metal moments that are too large, or that the real one lacks, and can choose the wrong order."], "caution": "The crystal's structure or ground state is in some doubt; see the notes after the results.", "structure": {"cell": {"a": 7.533, "b": 7.9, "c": 10.608}, "sites": [["Cs", "4e", 0, 0.25, 0.595], ["Hg", "4a", 0, 0, 0], ["Zn", "4c", 0.25, 0.25, 0.25], ["F", "4e", 0, 0.25, 0.2894], ["F", "4e", 0, 0.25, 0.9005], ["F", "16j", 0.2236, 0.0712, 0.1196]], "relaxed_in": "r²SCAN", "starting_structure": "a calculated one from the Alexandria database"}, "values": {"anisotropy_constant_MJ_per_m3": null}, "ground_state": {"method": "r²SCAN", "program": "dft", "energy_above_hull_meV_per_atom": 18, "magnetic_order": "ferromagnetic", "kind_of_order_is_decided_in_this_method": false}, "notes_on_the_results": {"notes": ["None of the figures below is given as a value, since it is an oxide or a halide that comes out as a metal, which is often false and then spoils the anisotropy.", "Spin–orbit coupling is added to the collinear state by second variation. In r²SCAN the spin moments within atomic spheres are Hg 0.22, Zn 0.11, F1 0.07, F2 0.13, F3 0.11 μB. The net spin moment gives μ₀M = 0.07 T. The magnetic atoms are taken to be those of Hg and Zn.", "The easiest direction comes out as a. Spins along c cost 0.082 meV per magnetic atom more, and along b, the hardest, 0.721. The barrier between the first two is K = 0.166 MJ/m³, to within about 0.021 from the k-points and their smearing.", "Orbital moments within atomic spheres, in second variation, with the spins along a and then along c, and positive where parallel to the atom's spin: Hg 0.087 and 0.101; Zn 0.010 and 0.011; F2 −0.019 and −0.014; F3 −0.004 and −0.005 μB.", "The remaining notes are on the crystal's structure and ground state.", "The magnetic order is undecided, since the lowest states are too close to rank with confidence."]}, "run_times": {"this_property": ["r²SCAN single point with force-theorem magnetic anisotropy, 2 runs (18 atoms, 5×5×5 k-mesh, spin-polarised): 84 s and 4.4 min (10×10×10 k-mesh for the non-self-consistent bands) on 16 vCPUs (Intel Xeon).", "pymatgen, Ewald sums of magnetic dipoles: 1 s on 4 vCPUs (AMD EPYC).", "Together these used 93 vCPU-minutes."]}}